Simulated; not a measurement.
{"formula": "Cu3Cr(PO4)4", "space_group": "Pm", "property": "magnetic ordering temperature, exchange couplings and magnons", "method": {"name": "r²SCAN+U (U = 3 eV on Cu and 1 eV on Cr) fit to collinear orders' energies, with a classical Monte Carlo", "program": "The DFT code and UppASD 6.0.2", "known_error": "On oxides and fluorides with a U it was mostly too low, and came within a quarter of the measured ordering temperature for 7 of 9 in our first test but only 1 of 11 in a second, where it gave 0.1 to 2 times the measured one, and it was far too high for a ferromagnetic iodide."}, "notes": ["These values belong to the calculated collinear order, which may well not be the real one, and another order would have others.", "The couplings are from the energies of collinear orders, with the relaxed crystal held. 16 runs were made, in cells of up to 48 atoms. The k-meshes have 36 to 72 points.", "Without a U, this fit gave KCuF₃ five times its measured temperature, so with spins on Cu its temperatures may be far too high.", "The Curie–Weiss temperature is much rougher than an ordering temperature, and can have the wrong sign where couplings compete.", "A coupling's neighbours are the number of such pairs that an atom of its first site has, on average.", "With a U the couplings and magnons may still be too strong. Classical spins order too low, which can hide that in the temperature.", "An element's sites are numbered as they come in the structure.", "The remaining notes are on the crystal's structure and ground state.", "In our tests on ten oxides and oxychlorides of divalent Cu, the gap in r²SCAN with a U missed measured ones by 0.4 eV on average, and was from 1.0 too narrow to 0.4 too wide.", "r²SCAN+U can choose the wrong magnetic order, or give one to a crystal that really has none."], "caution": "Some of these results are doubtful; see the notes after them.", "structure": {"cell": {"a": 4.898, "b": 5.901, "c": 9.844, "beta": 92.28}, "sites": [["Cu", "1a", 0, 0, 0], ["Cu", "1a", 0.2724, 0, 0.4887], ["Cu", "1b", 0.5078, 0.5, 0.886], ["Cr", "1b", 0.8484, 0.5, 0.407], ["P", "1a", 0.4439, 0, 0.8032], ["P", "1a", 0.8268, 0, 0.2889], ["P", "1b", 0.3018, 0.5, 0.5859], ["P", "1b", 0.9694, 0.5, 0.0873], ["O", "1a", 0.1343, 0, 0.3108], ["O", "1a", 0.1366, 0, 0.8289], ["O", "1a", 0.4772, 0, 0.6506], ["O", "1a", 0.7532, 0, 0.1372], ["O", "1b", 0.0316, 0.5, 0.2413], ["O", "1b", 0.2632, 0.5, 0.7383], ["O", "1b", 0.6005, 0.5, 0.5559], ["O", "1b", 0.6579, 0.5, 0.0617], ["O", "2c", 0.1089, 0.2982, 0.0197], ["O", "2c", 0.1272, 0.3086, 0.5132], ["O", "2c", 0.5979, 0.2, 0.8717], ["O", "2c", 0.6956, 0.2124, 0.359]], "relaxed_in": "r²SCAN+U (U = 3 eV on Cu and 1 eV on Cr)", "starting_structure": "a calculated one from the Alexandria database"}, "values": {"curie_temperature_K": null, "mean_field_temperature_K": null, "curie_weiss_temperature_K": 83, "model_keeps_the_order": null, "magnon_bandwidth_meV": null, "mean_spins_with_what_they_induce_μB": {"Cu2": 1.0, "Cr": 2.0}, "chief_couplings": [{"pair": "Cu2–Cr", "distance_Å": 3.68, "neighbours": 2, "J_meV": 13.9}, {"pair": "Cr–Cr", "distance_Å": 4.9, "neighbours": 2, "J_meV": 1.5}, {"pair": "Cu2–Cu2", "distance_Å": 5.9, "neighbours": 2, "J_meV": -8.2}]}, "ground_state": {"method": "r²SCAN+U", "program": "dft", "energy_above_hull_meV_per_atom": 127, "magnetic_order": "ferromagnetic"}, "notes_on_the_results": {"notes": ["They are fitted to E = −Σ J e·e over pairs of unit vectors, so a positive J favours parallel spins. There are 7 couplings, out to 9.8 Å, which take in those of longer bonds. Of the couplings, 4 are too small to tell from none, and taken as none. The fit misses the energies by 0.20 meV per spin, where those energies span 30 meV per spin.", "All of one atom's couplings add up to: Cu2 +11.5, Cr +30.9 meV.", "Cooled in UppASD, the model ends in a spiral or canted state, 0.19 meV per spin below this order. That gain is 1.7% of the cooled state's energy. In that state the Cu2–Cr pairs at 3.68 Å that are parallel in this order have a mean cosine of +0.85, and the Cu2–Cu2 pairs at 5.90 Å that are parallel in this order have a mean cosine of +0.44. The gain is under twice what the fit misses its own energies by, so it doesn't show which state is really lower.", "In a classical Monte Carlo (UppASD) the cooled state orders at 7.1 K, against 88 K in mean field. Since that state isn't the collinear order that was calculated, neither of its temperatures is given as a value. In one direction its order has next to no stiffness, since its layers or chains are hardly coupled or since couplings cancel, and a lone layer or chain of such spins never quite orders. So the Monte Carlo's figure is only an estimate: the temperature at which the order spreads across the finite sample that was simulated, or across one of its layers. Whether and where the real crystal orders would depend on its anisotropy and on quantum fluctuations, which are left out.", "With the same couplings, quantum spins that all had one S would have mean-field and Curie–Weiss temperatures (S + 1)/S times as large as these classical ones. But the model's moments differ in size, and if the real spins do too, no such factor holds."]}, "run_times": {"this_property": ["r²SCAN+U single point, 16 runs (spin-polarised): from 22 s (24 atoms, 72 k-points) to 94 s (48 atoms, 36 k-points) on 16 vCPUs (AMD EPYC), summing to 16 min.", "UppASD, classical Heisenberg Monte Carlo temperature scan with the model's ground state (2 spins and 4 couplings per cell, supercells of some thousands of spins): 55 s on 16 vCPUs (AMD EPYC).", "Together these used 4.6 vCPU-hours."]}}